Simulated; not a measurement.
{"formula": "Y2AuSn", "space_group": "Amm2", "property": "optical response and colour of a metal", "method": {"name": "r²SCAN", "program": "dft", "known_error": "In our tests on 21 metals, its reflectance near 633 nm missed the measured one by 4 percentage points in the median, but by 19 to 28 in copper, TiN and AuAl₂, and in an earlier test by 38 in VN."}, "notes": ["The spectrum is that of independent particles, without local fields or spin–orbit coupling. The free electrons' damping isn't calculated, but taken as 0.1 eV. The transitions between bands are smeared by 0.1 eV, and their lifetimes, which would smooth peaks and dips, are left out.", "A reflectance is a flat surface's at normal incidence, and the colour is that of its mirror reflection in daylight. They and ε are means over polarisations. The film is free-standing and has that mean ε, and the sunlight is AM1.5G. The sphere is far smaller than the wavelength, and a value for a range is a mean over photon energy.", "r²SCAN puts the filled d bands of Au too high, so any transitions from them begin too low, in a true metal by some tenths of an eV.", "The lowest plasmon is taken as the first energy at which ε₁ rises through zero with an ε₂ under 2, or under 5 if that zero is sharp. The strongest peak of energy loss can lie far higher. Over 8 eV ε₁ often grazes zero, so the plasmon can be many eV wide, and another zero could have counted. Its energy hasn't been tested against measurement."], "structure": {"cell": {"a": 4.394, "b": 4.221, "c": 11.234}, "sites": [["Y", "2a", 0, 0, 0], ["Y", "2b", 0.5, 0, 0.2804], ["Au", "2a", 0, 0, 0.7341], ["Sn", "2b", 0.5, 0, 0.562]], "relaxed_in": "r²SCAN", "starting_structure": "a calculated one from the Open Quantum Materials Database"}, "values": {"unscreened_plasma_energy_of_free_electrons_eV": 2.84, "least_unscreened_plasma_energy_over_polarisations_eV": 1.91, "polarisation_of_plasmon_and_onset": "along b", "lowest_plasmon_eV": 12.91, "interband_onset_eV": null, "reflectance_percent": {"450 nm": 40, "550 nm": 49, "633 nm": 52, "650 nm": 52}, "permittivity_at_633_nm": {"ε1": 0.13, "ε2": 19}, "interband_ε2": {"0.5 eV": 29, "0.75 eV": 23, "1 eV": 21, "1.25 eV": 14, "1.5 eV": 25, "2 eV": 18, "3 eV": 8.3, "5 eV": 11}, "colour_CIELAB": {"L*": 76, "a*": -3, "b*": 9, "C*": 10}, "sunlight_absorbed_by_an_opaque_piece_percent": 50, "daylight_through_a_10_nm_film_percent": 29, "width_of_hyperbolic_range_eV": 0.08, "absorption_of_a_small_sphere_in_water_um2_per_um3": {"400 to 700 nm": 21, "700 to 1350 nm": 6.0}, "mean_interband_ε2_from_800_to_2500_nm": 21}, "ground_state": {"method": "r²SCAN", "program": "dft", "energy_above_hull_meV_per_atom": 17, "magnetic_order": "none"}, "notes_on_the_results": {"notes": ["The free electrons' plasma energy is 2.84 eV (2.2 along a, 4.0 along b and 1.9 along c). The plasmon is given for light polarised along b, where the crystal conducts best. That polarisation's ε₁ first rises through zero at 1.31 eV, but with an ε₂ of 9.7 that is too damped to count as a plasmon. The lowest zero that is sharp, or has little loss, is the plasmon at 12.91 eV.", "Up to 8 eV, the mean ε₂ of the transitions between bands has local peaks of 24 at 1.6 eV and 11 at 4.9 eV. For light polarised along b, the ε₂ of the transitions between bands is already over 1 at 0.3 eV, the lowest energy that is looked at, so no onset is given. A clear window, in which it stays under 1 just above the plasmon, is looked for only where the plasmon lies under 5 eV.", "At 633 nm, by axis, ε is −1.8 + 17i along a, −0.07 + 13i along b and 2.2 + 27i along c. Depending on the polarisation, it reflects 53% along a, 47% along b and 57% along c, a contrast of 10 points.", "The absorption of a small sphere of it in water has no strong, clear peak between 0.5 and 5 eV, but rises to 43 μm² per μm³ by 5 eV. The sphere's plasmon needs ε₁ near −3.5 and a small ε₂.", "From 0.58 eV to 0.66 eV the crystal is hyperbolic: ε₁ is negative for one polarisation and positive for another, and in both larger in size than ε₂. The loss matters least at 0.63 eV, where ε is 12 + 21i along a, −37 + 34i along b and 27 + 25i along c. Its lower end is set by the negative ε₁, and just beyond it ε is −44 + 44i along b. Its upper end is set by the positive ε₁, and just beyond it ε is 27 + 27i along c."]}, "run_times": {"this_property": ["r²SCAN single point with independent-particle optics (4 atoms, 560 k-points, 40 empty bands, k·p interpolation between the k-points): 21 min on 4 vCPUs (AMD EPYC)."]}}